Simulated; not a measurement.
{"formula": "ScTiRh2", "space_group": "P4/mmm", "property": "plasma frequency and Fermi velocity", "method": {"name": "r²SCAN", "program": "The DFT code and BoltzTraP2 26.3.1", "known_error": "In our tests on 28 metals, its plasma frequencies missed the measured ones by 13% in the median and were mostly too high, most of all in the magnets Fe and FeSn, at 1.7 and 2.6 times the measured."}, "notes": ["BoltzTraP2 interpolated the bands from 13860 irreducible k-points. The sums over the Fermi surface are at 300 K, without spin–orbit coupling. The plasma frequency is Drude's, unscreened. All electrons are taken to have one mean free path λ, which isn't calculated. Correlations that make electrons heavier are left out."], "structure": {"cell": {"a": 3.068, "c": 6.672}, "sites": [["Sc", "1a", 0, 0, 0], ["Ti", "1b", 0, 0, 0.5], ["Rh", "2h", 0.5, 0.5, 0.2706]], "relaxed_in": "r²SCAN", "starting_structure": "a calculated one from the Alexandria database"}, "values": {"plasma_frequency_eV": 4.64, "rms_fermi_velocity_1e5_m_per_s": 4.31, "resistivity_times_mean_free_path_1e-16_ohm_m2": 10.4, "lowest_plasma_frequency_eV": 3.84, "highest_plasma_frequency_eV": 5.94, "resistivity_times_mean_free_path_along_best_axis_1e-16_ohm_m2": 6.7, "resistivity_times_mean_free_path_along_worst_axis_1e-16_ohm_m2": 14.5}, "ground_state": {"method": "r²SCAN", "program": "dft", "energy_above_hull_meV_per_atom": 18, "magnetic_order": "none"}, "notes_on_the_results": {"notes": ["The plasma frequency is 3.84 eV in the ab plane and 5.94 along c, with a root mean square of 4.64. On their own k-mesh, these sums have 0.70 states per eV and atom at the Fermi level.", "The resistivity times λ is 14.5 × 10⁻¹⁶ Ω m² in the ab plane and 6.70 along c, with a harmonic mean of 10.4."]}, "run_times": {"this_property": ["r²SCAN single point with band energies, 8 runs (4 atoms, 648 k-points): from 9 s (bands at 320 k-points) to 15 s (bands at 720 k-points) on 4 vCPUs (AMD EPYC), summing to 86 s.", "r²SCAN single point with band energies, 10 runs (4 atoms, 648 k-points): from 7 s (bands at 1,687 k-points) to 11 s (bands at 2,310 k-points) on 16 vCPUs (AMD EPYC), summing to 90 s.", "BoltzTraP2, band interpolation and Boltzmann transport, 4 runs (4 atoms, 4 bands): from 5 s (126 irreducible k-points) to 24 s (1,903 irreducible k-points) on 4 vCPUs (AMD EPYC), summing to 42 s.", "BoltzTraP2, band interpolation and Boltzmann transport, 2 runs (4 atoms, 4 bands): 2.0 min (5,060 irreducible k-points) and 20 min (13,860 irreducible k-points) on 32 vCPUs (AMD EPYC).", "Together these used 12 vCPU-hours."]}}